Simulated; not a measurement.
{"formula": "LaEuI4", "space_group": "C2/c", "property": "orbital make-up of the electronic states", "method": {"name": "r²SCAN+rVV10, with Löwdin's projections of the states", "program": "our DFT code", "known_error": "In our tests on 61 crystals, our DFT code and VASP agreed within 0.05 eV on a centre and 1 point on a share nine times in ten, but another choice of orbitals often changes a share by 10 to 60% of itself, and typically moves a centre by 0.1 eV, or by 0.3 for an early metal's d and 0.7 for a metal's p."}, "notes": ["Our DFT code projects the states on free atoms' orbitals, made orthogonal by Löwdin's method, and our own script averages over energy, so counts and shares are approximate.", "The values leave out spin–orbit coupling.", "The remaining notes are on the crystal's structure and ground state.", "r²SCAN can make the volume of a compound of divalent Eu 5% too small.", "r²SCAN puts europium's filled 4f states too high, so the real gap may be much wider than r²SCAN's. The ground state leaves out spin–orbit coupling, which may narrow or close its gap.", "r²SCAN+rVV10 can choose the wrong magnetic order, or give one to a crystal that really has none."], "values": {"filled_shells": null, "shares_of_the_band_edges_percent": null}, "structure": {"cell": {"a": 10.196, "b": 14.754, "c": 7.452, "beta": 125.15}, "sites": [["La", "4e", 0, 0.0003, 0.25], ["Eu", "4e", 0, 0.6348, 0.25], ["I", "8f", 0.1248, 0.1803, 0.0926], ["I", "8f", 0.1912, 0.4377, 0.2597]], "relaxed_in": "r²SCAN+rVV10", "starting_structure": "a measured one from the Crystallography Open Database"}, "ground_state": {"method": "r²SCAN+rVV10", "program": "our DFT code", "energy_above_hull_meV_per_atom": 0, "magnetic_order": "antiferromagnetic"}, "notes_on_the_results": {"notes": ["A run for this analysis departs from the ground state's: a moment differs by 0.25 μB and the bands overlap by at least 0.40 eV where they had a gap of 0.42, though this report still divides filled states from empty ones at the valence-band top. So one of the two isn't converged, or they are in different states. For that reason its figures, which follow, don't count as the crystal's values. Filled states per atom, of the shells that this analysis covers, with their centre, and in brackets their mean energies around the 10% and the 90% mark: La 5d, 2.2 electrons at −4.04 eV (−10.64 to −0.67); La 4f, 0.2 electrons at −2.33 eV (−5.58 to −0.12); Eu 5d, 1.3 electrons at −6.98 eV (−15.32 to −3.88); Eu 4f, 7.0 electrons at −1.72 eV (−1.74 to −1.67); I 5p, 5.2 electrons at −5.32 eV (−6.57 to −4.24). Energies are from the valence-band top, and states are counted down to −12 eV, or −17 for La 5d, Eu 5d and I 5p. A shell may have gaps between its marks, and a little weight in a distant band can pull either one far out. The d shells of La and Eu are wide enough to take in part of their neighbours' states, so their counts can be too high. The f shell of La is empty in the free atom, so what is counted in it is mixed in from other states, and depends much on the projection.", "A run for this analysis departs from the ground state's: a moment differs by 0.25 μB and the bands overlap by at least 0.40 eV where they had a gap of 0.42, though this report still divides filled states from empty ones at the valence-band top. So one of the two isn't converged, or they are in different states. For that reason its figures, which follow, don't count as the crystal's values. States within 0.3 eV of the valence-band top: 46% La 5d, 32% La 4f, 10% Eu 5d, 3% I 5p and 8% in other orbitals. The highest filled state itself is 46% La 5d, 25% La 4f, 15% Eu 5d, 4% I 5p and 10% in other orbitals. The d shells of La and Eu are wide enough to take in part of their neighbours' states, so their shares can be too high. The f shell of La is empty in the free atom, so its share depends much on the projection. States within 0.3 eV of the conduction-band bottom: 35% La 4f, 26% La 5d, 24% Eu 5d, 3% I 5p and 11% in other orbitals. The lowest empty state itself is 59% La 5d, 30% La 4f, 3% I 5p, 2% Eu 5d and 7% in other orbitals. r²SCAN+rVV10 puts the empty f levels of La too low, so their share near this edge can be too high. The analysis covers only La 5d, La 4f, Eu 5d, Eu 4f and I 5p, so any other shell, such as the s of La and Eu, counts among the other orbitals, however large its part."]}, "run_times": {"this_property": ["Our DFT code, r²SCAN+rVV10 single point with density of states, 2 runs (24 atoms, 224-point k-mesh for the density of states, spin-polarised): 17 min (90 k-points) and 26 min (48 k-points) on 16 vCPUs (AMD EPYC)."]}}